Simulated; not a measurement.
{"formula": "Rb2MnSc2Se6", "space_group": "C2/m", "property": "effective masses", "method": {"name": "r²SCAN+rVV10 without spin–orbit coupling or phonons, as the bare bands' conductivity masses, averaged over each edge's carriers at 300 K", "program": "The DFT code and BoltzTraP2 26.3.1", "known_error": "We have no test on magnets, whose masses depend strongly on the functional."}, "notes": ["A carrier's mass is the harmonic mean over directions.", "The distance to the next band is the least at one k-point, among the states within 0.1 eV of the edge.", "A density-of-states mass is that of one band with both spins which would hold as many carriers.", "The moments are held in their order, which a real crystal may have lost at 300 K. Another order, even of nearly the same energy, can halve or double a heavy mass.", "Coordinates of k are in the reciprocal axes of the conventional cell.", "The remaining notes are on the crystal's structure and ground state.", "Without a U, the gap in r²SCAN+rVV10 of a compound with moments on an open d shell can be several times too narrow.", "r²SCAN+rVV10 can choose the wrong magnetic order, or give one to a crystal that really has none."], "caution": "Some of these results are doubtful; see the notes after them.", "structure": {"cell": {"a": 6.633, "b": 11.433, "c": 8.362, "beta": 106.36}, "sites": [["Rb", "4g", 0, 0.1726, 0], ["Mn", "2c", 0, 0, 0.5], ["Sc", "4h", 0, 0.3321, 0.5], ["Se", "4i", 0.2513, 0, 0.3194], ["Se", "8j", 0.2233, 0.1554, 0.6824]], "relaxed_in": "r²SCAN+rVV10", "starting_structure": "a calculated one from the Alexandria database"}, "values": {"electron_mass_mₑ": 2.0, "electron_masses_by_direction_mₑ": {"along b": 1.3, "at 4° from a": 1.8, "at 4° from the normal to the ab plane": 6.0}, "electron_density_of_states_mass_mₑ": 2.9, "effective_density_of_conduction_states_at_300_K_per_cm3": 1.2e+20, "conduction_bottom_at": "near k = (0.21, 0.59, 0.16)", "distance_to_the_next_conduction_band_of_its_spin_eV": 0.06, "distance_to_the_conduction_bottom_of_the_other_spin_eV": 0.78, "hole_mass_mₑ": 0.57, "hole_masses_by_direction_mₑ": {"along b": 0.36, "along a": 0.42, "normal to the ab plane": 17}, "hole_density_of_states_mass_mₑ": 0.82, "effective_density_of_valence_states_at_300_K_per_cm3": 1.9e+19, "valence_top_at": "Γ", "distance_to_the_next_valence_band_of_its_spin_eV": 0.0, "distance_to_the_valence_top_of_the_other_spin_eV": 0.09}, "ground_state": {"method": "r²SCAN+rVV10", "program": "dft", "energy_above_hull_meV_per_atom": 39, "magnetic_order": "ferromagnetic", "kind_of_order_is_decided_in_this_method": false}, "notes_on_the_results": {"notes": ["The real crystal may be a metal, without these band edges.", "The remaining notes are on the crystal's structure and ground state.", "The magnetic order is undecided, since the lowest states are too close to rank with confidence."]}, "run_times": {"this_property": ["r²SCAN+rVV10 single point with band energies, 7 runs (11 atoms, 144 k-points, spin-polarised): from 7 s (bands at 1 k-point) to 66 s (bands at 320 k-points) on 16 vCPUs, summing to 4.3 min.", "BoltzTraP2, band interpolation and Boltzmann transport (11 atoms, 6 bands, 744 irreducible k-points): 36 s on 4 vCPUs (AMD EPYC).", "Together these used 71 vCPU-minutes."]}}